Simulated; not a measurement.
{"formula": "La8IrSe4S3", "space_group": "R-3m", "property": "plasma frequency and Fermi velocity", "method": {"name": "r²SCAN+rVV10", "program": "The DFT code and BoltzTraP2 26.3.1", "known_error": "In our tests on 28 metals, its plasma frequencies missed the measured ones by 13% in the median and were mostly too high, most of all in the magnets Fe and FeSn, at 1.7 and 2.6 times the measured."}, "notes": ["BoltzTraP2 interpolated the bands from 417 irreducible k-points. The sums over the Fermi surface are at 300 K, without spin–orbit coupling. The plasma frequency is Drude's, unscreened. All electrons are taken to have one mean free path λ, which isn't calculated. Correlations that make electrons heavier are left out."], "values": {"plasma_frequency_eV": 1.76, "rms_fermi_velocity_1e5_m_per_s": 2.41, "resistivity_times_mean_free_path_1e-16_ohm_m2": 42.8}, "structure": {"cell": {"a": 8.461, "c": 20.969}, "sites": [["La", "6c", 0, 0, 0.2546], ["La", "18h", 0.1632, 0.8368, 0.0776], ["Ir", "3a", 0, 0, 0], ["Se", "3b", 0, 0, 0.5], ["Se", "9d", 0.5, 0, 0.5], ["S", "9e", 0.5, 0, 0]], "relaxed_in": "r²SCAN+rVV10", "starting_structure": "a calculated one from the Alexandria database"}, "ground_state": {"method": "r²SCAN+rVV10", "program": "dft", "energy_above_hull_meV_per_atom": 0, "magnetic_order": "none"}, "notes_on_the_results": {"notes": ["On their own k-mesh, these sums have 0.56 states per eV and atom at the Fermi level.", "The resistivity times λ is 43.1 × 10⁻¹⁶ Ω m² in the ab plane and 42.4 along c, with a harmonic mean of 42.8."]}, "run_times": {"this_property": ["r²SCAN+rVV10 single point with band energies, 7 runs (16 atoms, 5×5×5 k-mesh): from 9 s (bands at 32 k-points) to 58 s (bands at 320 k-points) on 16 vCPUs (AMD EPYC), summing to 4.7 min.", "BoltzTraP2, band interpolation and Boltzmann transport, 4 runs (16 atoms): from 2 s (9 bands, 32 irreducible k-points) to 4 s (9 bands, 417 irreducible k-points) on 4 vCPUs (AMD EPYC), summing to 10 s.", "Together these used 75 vCPU-minutes."]}}